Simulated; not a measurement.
{"formula": "MgPd8", "space_group": "I4/mmm", "property": "relaxed structure and formation energy", "method": {"name": "r²SCAN", "program": "dft", "known_error": "On alloys and other crystals with few anions or none in our tests, it missed measured formation enthalpies by 0.05 eV per atom and volumes by 1.5% on average. Its competing phases and elements may have used any of our builds. Put on one zero, their energies agreed within 0.13 meV per atom in nine of ten, but about one magnetic run in fifty ended in another state."}, "notes": ["A learned potential took the relaxation's first steps, and DFT finished it. No distortion of lower symmetry was looked for, except any that an order of spins or orbitals brings, so the crystal may be unstable against one.", "The hull is built from a list of measured and predicted phases of these elements, in the same method. Most of those were relaxed by a learned potential and then loosely by DFT, which in a few left the potential's cell as it was.", "In our tests the cohesive energies of 22 transition metals missed by 0.4 eV per atom on average, and a compound carries its elements' errors in proportion.", "The states at the Fermi level are averaged over about 0.1 eV.", "A label such as Pd1 counts that element's sites, in the structure's order.", "The formation energy is relative to hcp Mg and fcc Pd (ferromagnetic in r²SCAN, unlike the real metal; the moments lower that metal by about 10 meV per Pd atom).", "Our list of phases has no other structure of this formula, so none was compared."], "values": {"formation_energy_eV_per_atom": -0.23, "energy_above_hull_meV_per_atom": 4, "cohesive_energy_eV_per_atom": 4.06, "band_gap_eV": 0.0, "states_at_fermi_level_per_eV_per_atom": 1.35, "unenhanced_sommerfeld_coefficient_mJ_per_K2_per_mol_of_atoms": 3.18, "density_g_per_cm3": 10.78, "volume_Å3_per_atom": 14.98, "magnetic_order": "none", "list_of_orders": [{"order": "parallel spins", "energy_meV_per_magnetic_atom": -0.3}, {"order": "no moments", "energy_meV_per_magnetic_atom": 0}], "dimensions_of_bonding": 3, "is_polar": false, "nearest_neighbours_Å": {"Mg–Pd": 2.76, "Pd–Pd": 2.76}, "neighbours": {"Mg": "12 Pd (8 at 2.76 and 4 at 2.77 Å) [cuboctahedron]", "Pd1": "2 Mg at 2.76 Å and 10 Pd (6 at 2.76 and 4 at 2.78 Å) [cuboctahedron]", "Pd2": "11 Pd at 2.76 to 2.79 Å and 1 Mg at 2.77 Å [cuboctahedron]"}, "shortest_distances_of_other_pairs_Å": {"Mg–Mg": 3.89}, "lowest_mixture_of_other_formulas": [{"formula": "MgPd7", "space_group": "Fm-3m", "share_of_atoms": 0.889, "formation_energy_eV_per_atom": -0.263, "structure_is_by_analogy": true}, {"formula": "Pd", "share_of_atoms": 0.111}], "energy_above_that_mixture_meV_per_atom": 4}, "structure": {"cell": {"a": 8.323, "c": 3.893}, "sites": [["Mg", "2a", 0, 0, 0], ["Pd", "8h", 0.3342, 0.3342, 0], ["Pd", "8i", 0.3322, 0, 0]], "relaxed_in": "r²SCAN", "before_relaxation": {"source": "a calculated one from the Open Quantum Materials Database", "space_group": "I4/mmm", "cell": {"a": 8.364, "c": 3.934}, "sites": [["Mg", "2a", 0, 0, 0], ["Pd", "8h", 0.3342, 0.3342, 0], ["Pd", "8i", 0.332, 0, 0]]}}, "notes_on_the_results": {"notes": ["The relaxed crystal is itself among the listed phases, one from OQMD.", "This is the lowest state found from eight collinear starts. The list's distances and energies, per Pd, are from rougher runs with fewer k-points, on the structure relaxed from parallel spins. With the two compared states relaxed and with the full k-points, none of them keeps its moments."]}, "run_times": {"relaxation_and_ground_state": ["The learned potential PET-MAD, first guess at the structure, which DFT may not use (9 atoms): 21 s on 4 vCPUs (AMD EPYC).", "r²SCAN single point, 13 runs: from 7 s (9 atoms, 81 k-points, spin-polarised) to 55 s (9 atoms, 320 k-points, spin-polarised, light settings) on 4 vCPUs, summing to 5.2 min.", "r²SCAN single point (9 atoms, 648 k-points, spin-polarised): 3 s on one H100 GPU.", "r²SCAN single point, 2 runs (9 atoms, 648 k-points, spin-polarised): 16 to 18 s each on 16 vCPUs (AMD EPYC).", "r²SCAN relaxation (9 atoms, 320 k-points, 5 steps): 15 s on 4 vCPUs (Intel Xeon 6975P-C).", "r²SCAN single point with band energies (9 atoms, 320 k-points, bands at 159 k-points): 16 s on 4 vCPUs (AMD EPYC 9R45).", "Together these used 33 vCPU-minutes and 3 s of an H100."]}}